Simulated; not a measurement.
{"formula": "Cs2CuNbTe4", "space_group": "Fddd", "property": "orbital make-up of the electronic states", "method": {"name": "r²SCAN+rVV10, with Löwdin's projections of the states", "program": "our DFT code", "known_error": "In our tests on 61 crystals, our DFT code and VASP agreed within 0.05 eV on a centre and 1 point on a share nine times in ten, but another choice of orbitals often changes a share by 10 to 60% of itself, and typically moves a centre by 0.1 eV, or by 0.3 for an early metal's d and 0.7 for a metal's p."}, "notes": ["Our DFT code projects the states on free atoms' orbitals, made orthogonal by Löwdin's method, and our own script averages over energy, so counts and shares are approximate.", "A shell's centre is the mean energy of the middle 80% of its filled states, over all its element's atoms, and its marks are the means around their 10% and 90% points. Its count includes its share of the bonds, so a formally empty shell has one too.", "Energies are from the valence-band top, and states are counted down to −12 eV, or −17 for Cs 5p, Nb 4d, Te 5s and Te 5p. A shell may have gaps between its marks, so its centre is a mean and needn't be a level. Weight in a distant band can pull a mark far out, and the centre too.", "The shares of the highest filled and the lowest empty state are means over any states that are degenerate with them. Those within 0.3 eV can differ, since a flatter band nearby can outweigh that state.", "The rest of the states lies in shells that aren't named, such as most elements' outer s, or in no orbital, as between the atoms. Most metals' empty p shells aren't projected on, so their neighbours' counts and shares take in part of that weight.", "The empty d shell of Cs isn't projected on, so the other atoms' shares take in part of that weight.", "These states are calculated without spin–orbit coupling, which would split Cs 5p and Te 5p.", "The remaining notes are on the crystal's structure and ground state.", "r²SCAN+rVV10 puts Cu's and Ag's filled d levels too high, so such a compound's gap is typically 0.6 to 1.1 eV too narrow, and can close."], "structure": {"origin_choice": 2, "cell": {"a": 6.091, "b": 15.302, "c": 26.601}, "sites": [["Cs", "16g", 0.125, 0.125, 0.3059], ["Cu", "8a", 0.125, 0.125, 0.125], ["Nb", "8b", 0.125, 0.125, 0.625], ["Te", "32h", 0.123, 0.277, 0.4315]], "relaxed_in": "r²SCAN+rVV10", "starting_structure": "a calculated one from the Alexandria database"}, "values": {"filled_shells": {"Cs 5p": {"electrons_per_atom": 6.0, "centre_eV": -8.81, "lower_mark_eV": -8.9, "upper_mark_eV": -8.7}, "Cu 3d": {"electrons_per_atom": 9.8, "centre_eV": -2.46, "lower_mark_eV": -3.3, "upper_mark_eV": -1.1}, "Nb 4d": {"electrons_per_atom": 4.2, "centre_eV": -2.48, "lower_mark_eV": null, "upper_mark_eV": -1.3}, "Te 5s": {"electrons_per_atom": 1.8, "centre_eV": -10.82, "lower_mark_eV": -11.3, "upper_mark_eV": -8.7}, "Te 5p": {"electrons_per_atom": 4.6, "centre_eV": -2.22, "lower_mark_eV": -3.7, "upper_mark_eV": -0.7}}, "shares_within_0.3_eV_of_the_valence_band_top_percent": {"Te 5p": 79, "Cu 3d": 14, "Nb 4d": 4, "the rest": 3}, "shares_within_0.3_eV_of_the_conduction_band_bottom_percent": {"Nb 4d": 63, "Te 5p": 25, "Cu 3d": 1, "Te 5s": 1, "the rest": 10}, "shares_of_the_highest_filled_state_percent": {"Te 5p": 81, "Cu 3d": 13, "Nb 4d": 4, "the rest": 2}, "shares_of_the_lowest_empty_state_percent": {"Nb 4d": 68, "Te 5p": 17, "Cu 3d": 1, "Te 5s": 1, "the rest": 13}}, "ground_state": {"method": "r²SCAN+rVV10", "program": "our DFT code", "energy_above_hull_meV_per_atom": 5, "magnetic_order": "none"}, "notes_on_the_results": {"notes": ["Part of Nb 4d lies far down, among the s bands, which pull its lower mark down to −6.1 eV, so that isn't given as a value.", "The highest energy at which Cs 5p holds most of the states is −8.65 eV, and the next band begins 3.95 eV above that."]}, "run_times": {"this_property": ["Our DFT code, r²SCAN+rVV10 single point with density of states (16 atoms, 6×6×6 k-mesh, 10×10×10 k-mesh for the density of states): 2.8 min on 16 vCPUs (Intel Xeon)."]}}